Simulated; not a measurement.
{"film": "amorphous In–Ga oxide (In:Ga = 1:1)", "defect": "one added H", "series": "Added H atoms in amorphous In–Ga oxide (In:Ga = 1:1), from site to site", "method": "Plane-wave PAW DFT in our DFT code, at the one k-point (¼, ¼, ¼) and at the film's own fixed lattice. r²SCAN found the structures, with the middle of a smooth cutoff at 330 eV in the searches and then at 540 eV. HSE06, DD-PBE0 and HISS are single points at those structures, at 510 eV. DD-PBE0 has 1/ε∞ = 0.275 of exact exchange, by the film's calculated ε∞, and HISS is a double range-separated hybrid. An even number of electrons was relaxed without spin, and then tested for a lower magnetic state in r²SCAN, but in the hybrids only at saddles with a narrow gap. \"HSE06, relaxed\" is no single point, but has each structure converged again in HSE06. At each charge DFT relaxed starting structures about the site, and for a full shell that stayed there a learned potential proposed more. The lowest form at the site was taken, which needn't be the lowest in the cell. Where hops were searched, it then settled, step by step, into any lower minimum that it reaches with its electrons kept, either over less than 0.2 eV or, if that minimum is no hop away, by a way no higher than its lowest hop. Values are for the settled form unless they say otherwise. H was searched throughout one sphere, of radius 3.5 Å about an O, so its forms lie at different places. At +1 it's a hydroxyl. At −1 it was searched as H⁻ on metal, and separately as a hydroxyl beside two electrons that metals trap within 4.2 Å of the H, and a level takes the lower of those in each method unless it says otherwise. That second search mostly began by drawing two metals together as the O between them made way. It had no learned potential, hops or settling, so how fast its form arises is unknown, and charge 0 wasn't started from it. A formation energy has the Fermi level at the conduction edge, counts O from ½O₂ and H from ½H₂ at rest, and has Kumagai and Oba's correction for a charge's images. A level (q/q′) is the Fermi level at which those charges tie. Levels are counted from the same method's conduction edge in the perfect cell, with its atoms at rest, so a negative one is in the gap and a positive one in the band. That edge is at Γ, from a 2×2×2 mesh. Electrons that spread over more than a quarter of the atoms are the band's, and give no value. Atoms' shares and charges, lengths and harmonic wavenumbers are r²SCAN's. A free energy adds the ideal gas and three modes for each atom that comes or goes, and no other change in the film's vibrations or edges. To see whether the glass itself had relaxed, each full shell's form was undone, with any missing O put back in the best of up to 25 holes. A form one hop away wasn't, and may include such a gain. It's the end of one of the lowest few hops, and others may end lower. In, Ga and Zn count as bonded to O within 2.65, 2.35 and 2.5 Å, and to H within 2.45, 2.2 and 2.25. A bond to O is broken or made if it passes that by 0.15 Å on both sides. Coordinates are in Å from the O, the vacant site, the H or the middle of two H.", "film's_making": "The film is modelled by 8 cubic, periodic and stoichiometric cells of 180 atoms, with no surface and no hydrogen of their own. A learned potential cooled each from a melt, at 10 K/ps from 1,900 to 700 K, at no pressure. r²SCAN relaxed the cells to zero pressure, though a cube keeps a shear stress of about 1 GPa, and aged them: it put a vacancy (neutral, and +2) or a proton at each O, or a hydride beside each metal atom, relaxed, undid that and relaxed again, and kept any form that was over 0.04 eV lower with no O–O or metal–metal bond. A wider search can still find lower ones. A sputtered or ALD film isn't made so, and its structure may differ.", "known_errors": "At 34 sites r²SCAN's search was repeated with twice the effort and another seed. Of their 60 forms, 49 kept their energy within 0.05 eV. Seven came out lower, by up to 0.4 eV (about 30% of r²SCAN's gap), and four higher, by up to 0.75. Forms in five compositions were relaxed again in cells eight times as large, in r²SCAN at the lower cutoff and with no new search. Some bare vacancies then gave their electrons to the band, and fell by 0.4 to 1.5 eV (30% of r²SCAN's gap or more), so the small cell can hold forms that a film wouldn't. They were all three neutral ones whose filled level lay within 0.3 eV of the conduction edge, three of 13 from there to 0.7, and seven of nine at +1 within 0.6, but none of 13 deeper forms. With electrons kept at the defect, 39 levels moved by 0.05 eV (root mean square; 4% of that gap), and 81 formation energies by 0.06, but 20 others, in which more than five atoms move over 0.5 Å, by 0.18 (15%). At the same structures, 16 r²SCAN levels differed in VASP by 0.04 eV, and 40 formation energies by 0.07 (root mean squares; 3 and 5% of the gap). From each method's conduction edge, 29 levels lay on average 0.57 eV higher in r²SCAN than in the RPA with G₀W₀'s edge, and 0.40 higher in HSE06 (19 and 14% of G₀W₀'s gap). DD-PBE0's and HISS's differed from the RPA's by 2 and 5% of it (root mean squares), though their gaps are 17% wider. Those tests were made before the hydroxyl was searched at −1. With about twice the starts its energy stayed within 0.05 eV at 17 of 24 sites, fell at six, by up to 0.3 eV (about 25% of r²SCAN's gap), and rose at one, by 0.4. A site then also starts from the whole cell's other minima, which lowered about one in eight, by a median of 0.3 eV and up to 1.2. Others may be missed by as much. In cells eight times as large, 20 forms with two electrons trapped beside one H were relaxed again too. Five of the nine whose filled level lay over r²SCAN's conduction edge or within 0.3 eV of it gave them to the band, but none of 11 deeper ones. With their electrons kept, their levels moved by 0.05 eV (root mean square; 3% of r²SCAN's gap). With the hydroxyl, 13 r²SCAN levels differed in VASP by 0.02 eV (2% of the gap), and 11 lay on average 0.57 eV over the RPA's, HSE06's 0.36 over, DD-PBE0's 0.04 under and HISS's 0.06 over (19, 12, 1 and 2% of G₀W₀'s gap). The correction for images puts its whole charge at the H, which by a model of two point charges lowers its level by about 0.02 eV.", "lab_check": "We found no measured thermodynamic level or formation energy of this defect in an amorphous film, so those and their trends with composition are unchecked. r²SCAN and HSE06 make H a shallow donor in crystalline ZnO, In₂O₃ and β-Ga₂O₃, as H or muonium is observed to be, while DD-PBE0 and HISS put its (+1/−1) level 0.3 eV under β-Ga₂O₃'s conduction edge. In dense amorphous InGaZnO₄ each method makes the lowest H⁺ stabler than the lowest H⁻ up to the conduction edge, in all eight cells, and in HSE06 no neutral atom was stable at any of 58 sites, as measured carriers and muons imply. A hydroxyl beside two trapped electrons, which was searched after that check, is stabler than the cell's lowest H⁺ at the edge in one of them in DD-PBE0 and HISS, and in none in r²SCAN or HSE06. With no bar set, H⁻'s filled level there (at the 50 or so sites where it stood out from the valence band) was on average 27% shallower in HSE06 than a measured state that grows with H but may be OH's, and 3 to 6% deeper in HISS and DD-PBE0. Five of hydrogen's harmonic wavenumbers in crystalline ZnO and In₂O₃ were 5.3% from measured ones in r²SCAN (root mean square, with the stretches' anharmonicity taken out), which just misses our bar of 5%. HSE06's gap of amorphous InGaZnO₄ is 21% under measured ones, and DD-PBE0's and HISS's are 8 to 9% over.", "cell": {"atoms": "In36 Ga36 O108", "side_Å": 13.26, "film's_density_g/cm³": 6.02}, "site": "cell 7, site 74, an O that was chosen at random, apart from its cell's others", "cell's_gap_eV": {"r²SCAN": 1.74, "HSE06": 2.77, "DD-PBE0": 3.71, "HISS": 3.72, "HSE06, relaxed": 2.83}, "calculated_static_permittivity_in_the_correction": 12.9, "charges": [{"charge": "+1", "starting_structures": "58, of which 14 went to another place or bonding", "hydrogen_is": "a hydroxyl", "hydrogen": [{"nearest_O_Å": 0.973, "next_O_Å": 1.8, "between_those_O_Å": 2.59, "nearest_O's_metals": "In at 2.11 Å (5 O), In at 2.12 Å (6 O)", "Bader_charge_e": 0.62}], "from_the_chosen_site_Å": 3.41, "film's_change": {"furthest_move": "In by 0.48 Å", "bonds_made": "1 In–O"}, "atoms_within_3.5_Å_xyz": "H 0.00 0.00 0.00; O 0.74 0.58 -0.25; O -1.75 0.22 0.38; O 0.25 -1.47 -2.04; In -1.34 2.25 0.48; In 1.71 0.04 -2.05; In 1.83 1.85 1.03; Ga -2.25 -1.05 1.63; O -0.04 2.08 2.15; O 1.42 -3.01 0.07; O -1.72 -2.68 1.00; O 2.16 0.49 2.58; O -2.20 2.15 -1.53; Ga -1.48 -1.70 -2.61", "H's_wavenumbers_cm⁻¹": [3560, 991, 577], "formation_energy_eV": {"r²SCAN": -1.12, "HSE06": -0.92, "DD-PBE0": -0.53, "HISS": -0.59, "HSE06, relaxed": -0.89}, "of_which_the_images'_correction_in_r²SCAN_eV": 0.11, "to_add_for_a_free_energy_eV": {"for its H, against 0.05 bar of H₂": {"100 °C": 0.43, "250 °C": 0.55}}}, {"charge": "0", "searched_without": "any start from the hydroxyl beside trapped electrons, which with one electron may be a form too, and the lowest", "starting_structures": "2, of which 2 gave electrons to the conduction band", "no_form": "r²SCAN found none here, and the hybrids weren't tried."}, {"charge": "−1", "searched_as": "H⁻ on metal", "starting_structures": "45, of which 9 went to another place or bonding and 7 gave electrons to the conduction band", "hydrogen_is": "H on metal", "hydrogen": [{"nearest_O_Å": 2.406, "its_metals": "Ga at 1.62 Å (4 O), In at 2.04 Å (5 O)", "Bader_charge_e": -0.47}], "from_the_chosen_site_Å": 4.82, "film's_change": {"furthest_move": "O by 0.66 Å", "move_over_0.5_Å": "1 O", "bonds_broken": "1 In–O", "bonds_made": "1 In–O and 1 Ga–O"}, "atoms_within_3.5_Å_xyz": "H 0.00 0.00 0.00; Ga -0.26 0.76 -1.41; In 0.78 -1.39 1.27; O -0.71 -0.30 2.28; O -2.17 0.76 -0.73; O 1.64 1.14 -1.46; O 1.40 -2.02 -0.82; Ga 2.44 -0.43 -0.95; In -2.47 -0.52 0.93; O 2.60 -0.29 0.90; O -0.22 -0.51 -2.72; O -1.07 -2.51 0.92; O -0.91 2.72 1.38; Ga -1.18 1.44 2.67; Ga 0.20 -2.35 -2.32; O -0.76 2.41 -2.22", "H's_wavenumbers_cm⁻¹": [1773, 962, 605], "highest_filled_Kohn–Sham_level_with_over_8%_on_H,_where_near_or_over_the_valence_edge_eV": {"r²SCAN": -1.3, "HSE06": -2.19, "DD-PBE0": -3.1, "HISS": -3.04, "HSE06, relaxed": -2.15}, "formation_energy_eV": {"r²SCAN": 1.25, "HSE06": 1.25, "DD-PBE0": 0.88, "HISS": 1.14, "HSE06, relaxed": 1.21}, "of_which_the_images'_correction_in_r²SCAN_eV": 0.11, "to_add_for_a_free_energy_eV": {"for its H, against 0.05 bar of H₂": {"100 °C": 0.32, "250 °C": 0.44}}}, {"charge": "−1", "searched_as": "a hydroxyl beside two trapped electrons", "starting_structures": "95, of which 54 gave electrons to the conduction band, 12 went to another place or bonding and 4 trapped their charge elsewhere in the film", "hydrogen_is": "a hydroxyl", "hydrogen": [{"nearest_O_Å": 0.97, "next_O_Å": 2.24, "between_those_O_Å": 3.03, "nearest_O's_metals": "Ga at 1.94 Å (5 O), In at 2.32 Å (6 O), In at 2.59 Å (5 O)", "Bader_charge_e": 0.57}], "trapped_electrons": {"of_the_highest_filled_level": "In with 4 O has 21% (and gains 0.59 e), In with 5 O has 20% (and gains 0.57 e)", "closest_of_those_metals": "In–In at 2.70 Å, against 3.19 in the perfect film"}, "from_the_chosen_site_Å": 2.65, "film's_change": {"furthest_move": "O by 3.03 Å", "move_over_0.5_Å": "2 O, 1 Ga and 1 In", "bonds_broken": "3 In–O", "bonds_made": "5 In–O"}, "atoms_within_3.5_Å_xyz": "H 0.00 0.00 0.00; O 0.07 -0.52 0.81; O 1.23 1.46 -1.17; Ga 0.15 0.89 2.14; O -2.30 0.55 -0.47; Ga 0.83 0.11 -2.41; In -2.22 -0.85 1.05; O -0.47 2.32 1.19; O 1.10 -1.64 -1.94; In 1.89 -2.22 0.08; Ga 2.80 1.25 0.02; O 2.19 1.28 1.76; O -0.88 0.25 -3.15; O -1.75 0.51 2.72; O -2.22 -2.59 -0.11; Ga -2.55 0.26 -2.27; O 3.36 -0.44 -0.57; Ga 0.38 3.08 -1.51", "H's_wavenumbers_cm⁻¹": [3682, 892, 690], "trapped_electrons'_Kohn–Sham_level_eV": {"r²SCAN": -0.76, "HSE06": -1.39, "DD-PBE0": -2.24, "HISS": -1.94, "HSE06, relaxed": -1.48}, "formation_energy_eV": {"r²SCAN": 0.37, "HSE06": 0.21, "DD-PBE0": -0.17, "HISS": 0.01, "HSE06, relaxed": 0.17}, "of_which_the_images'_correction_in_r²SCAN_eV": 0.05, "to_add_for_a_free_energy_eV": {"for its H, against 0.05 bar of H₂": {"100 °C": 0.44}}, "relaxed_at_+1,_in_r²SCAN_at_the_lower_cutoff": {"over_the_form_given_at_+1_eV": 2.19, "film's_furthest_atom_from_its_first_place_Å": 2.96}}], "level_(+1/−1)_from_the_conduction_edge_eV": {"r²SCAN": 0.74, "HSE06": 0.57, "DD-PBE0": 0.18, "HISS": 0.3, "HSE06, relaxed": 0.53}, "that_level_with_each_form_at_−1_eV": {"searched as H⁻ on metal": {"r²SCAN": 1.18, "HSE06": 1.08, "DD-PBE0": 0.71, "HISS": 0.86, "HSE06, relaxed": 1.05}, "searched as a hydroxyl beside two trapped electrons": {"r²SCAN": 0.74, "HSE06": 0.57, "DD-PBE0": 0.18, "HISS": 0.3, "HSE06, relaxed": 0.53}}, "stable_charge_at_the_conduction_edge,_before_any_hop": {"r²SCAN": "+1", "HSE06": "+1", "DD-PBE0": "+1", "HISS": "+1", "HSE06, relaxed": "+1"}, "those_methods_agree_on_it": true, "notes": ["In the first form at −1, it settled outside the places or the bonding that were searched, and the values are for where it went.", "In the second form at −1, the film doesn't go back once the defect is undone, but in r²SCAN stays 1.13 eV over where it began."], "note_on_the_runs": "A run of rough relaxations has up to four, with the time of all and the steps of the longest.", "run_times": ["rough r²SCAN relaxations of a search, in our DFT code, 34 runs (180 to 181 atoms): 55 to 642 s each on 8 vCPUs (AMD EPYC).", "relaxations with a learned potential, and not DFT, 2 runs (181 atoms): 6 to 7 s each on one shared H100.", "r²SCAN relaxation and single point, in our DFT code, 5 runs (180 to 181 atoms): 196 to 441 s each on 8 vCPUs (AMD EPYC, Intel Xeon).", "single points in HSE06, DD-PBE0, HISS, with the search for lower states, in our DFT code, 3 runs (180 to 181 atoms): 40 to 53 s each on one H200.", "HSE06 relaxation and single point, in our DFT code, 3 runs (180 to 181 atoms): 24 to 31 s each on one H200.", "r²SCAN force constants by finite differences, in our DFT code, 3 runs (181 atoms): 324 to 858 s each on 8 vCPUs (AMD EPYC, Intel Xeon).", "the molecule H₂ in each method, in our DFT code (2 atoms): 149 s on 8 vCPUs (AMD EPYC).", "rough r²SCAN relaxations of a search, in our DFT code, 26 runs (180 to 181 atoms): 170 to 3,854 s each on 4 vCPUs (AMD EPYC, Intel Xeon).", "single points in HSE06, DD-PBE0, HISS, with the search for lower states, in our DFT code (181 atoms): 42 s on one H100.", "HSE06 relaxation and single point, in our DFT code (181 atoms): 25 s on one H100.", "r²SCAN relaxation and single point, in our DFT code (180 atoms): 15 s on one H200.", "single points in r²SCAN, HSE06, DD-PBE0, HISS, with the search for lower states, in our DFT code (180 atoms): 165 s on one H100.", "single points in HSE06, with the search for lower states, in our DFT code (180 atoms): 39 s on one H200."]}